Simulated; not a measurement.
{"formula": "Ti2Pd2Pt", "space_group": "Cmcm", "property": "optical response and colour of a metal", "method": {"name": "r²SCAN", "program": "dft", "known_error": "In our tests on 21 metals, its reflectance near 633 nm missed the measured one by 4 percentage points in the median, but by 19 to 28 in copper, TiN and AuAl₂, and in an earlier test by 38 in VN."}, "notes": ["The spectrum is that of independent particles, without local fields or spin–orbit coupling. The free electrons' damping isn't calculated, but taken as 0.1 eV. The transitions between bands are smeared by 0.1 eV, and their lifetimes, which would smooth peaks and dips, are left out.", "A reflectance is a flat surface's at normal incidence, and the colour is that of its mirror reflection in daylight. They and ε are means over polarisations. The film is free-standing and has that mean ε, and the sunlight is AM1.5G. The sphere is far smaller than the wavelength, and a value for a range is a mean over photon energy. The dip is the lowest clear local minimum from 390 to 750 nm, and its place is only rough.", "The lowest plasmon is taken as the first energy at which ε₁ rises through zero with an ε₂ under 2, or under 5 if that zero is sharp. The strongest peak of energy loss can lie far higher. Over 8 eV ε₁ often grazes zero, so the plasmon can be many eV wide, and another zero could have counted. Its energy hasn't been tested against measurement."], "structure": {"cell": {"a": 14.222, "b": 4.721, "c": 4.577}, "sites": [["Ti", "8g", 0.1066, 0.2249, 0.25], ["Pd", "8g", 0.1958, 0.7124, 0.25], ["Pt", "4c", 0, 0.6965, 0.25]], "relaxed_in": "r²SCAN", "starting_structure": "a calculated one, made by putting other elements into a structure from the Materials Project or the Crystallography Open Database and relaxing it with the learned potential PET-OMat"}, "values": {"unscreened_plasma_energy_of_free_electrons_eV": 2.96, "least_unscreened_plasma_energy_over_polarisations_eV": 2.37, "polarisation_of_plasmon_and_onset": "along c", "lowest_plasmon_eV": 11.54, "interband_onset_eV": null, "reflectance_percent": {"450 nm": 50, "550 nm": 50, "633 nm": 48, "650 nm": 48}, "permittivity_at_633_nm": {"ε1": 13, "ε2": 20}, "dip_in_reflectance": {"wavelength_nm": 740, "reflectance_percent": 45}, "interband_ε2": {"0.5 eV": 73, "0.75 eV": 36, "1 eV": 26, "1.25 eV": 20, "1.5 eV": 17, "2 eV": 20, "3 eV": 20, "5 eV": 9.9}, "colour_CIELAB": {"L*": 76, "a*": -2, "b*": -1, "C*": 2}, "sunlight_absorbed_by_an_opaque_piece_percent": 47, "daylight_through_a_10_nm_film_percent": 20, "width_of_hyperbolic_range_eV": 0.0, "absorption_of_a_small_sphere_in_water_um2_per_um3": {"400 to 700 nm": 9.3, "700 to 1350 nm": 5.7}, "mean_interband_ε2_from_800_to_2500_nm": 30}, "ground_state": {"method": "r²SCAN", "program": "dft", "energy_above_hull_meV_per_atom": 2, "magnetic_order": "none"}, "notes_on_the_results": {"notes": ["The free electrons' plasma energy is 2.96 eV (2.4 along a, 3.2 along b and 3.3 along c). The plasmon is given for light polarised along c, where the crystal conducts best. That polarisation's ε₁ first rises through zero at 1.40 eV, but with an ε₂ of 18 that is too damped to count as a plasmon. The lowest zero that is sharp, or has little loss, is the plasmon at 11.54 eV.", "Up to 8 eV, the mean ε₂ of the transitions between bands has a local peak of 24 at 2.5 eV. For light polarised along c, the ε₂ of the transitions between bands is already over 1 at 0.3 eV, the lowest energy that is looked at, so no onset is given. A clear window, in which it stays under 1 just above the plasmon, is looked for only where the plasmon lies under 5 eV.", "At 633 nm, depending on the polarisation, it reflects 54% along a, 46% along b and 46% along c, a contrast of 8 points.", "The absorption of a small sphere of it in water has no strong, clear peak between 0.5 and 5 eV, but rises to 52 μm² per μm³ by 5 eV. The sphere's plasmon needs ε₁ near −3.5 and a small ε₂.", "From 0.70 eV to 1.40 eV, ε₁ is negative for one polarisation and positive for another, and that is the widest of several such stretches. But to count as hyperbolic it has to be larger in size than ε₂ in both, and no such range is 0.05 eV wide. Within that stretch it comes nearest at 1.00 eV, where ε is 7.3 + 20i along a, −6.3 + 31i along b and −11 + 29i along c."]}, "run_times": {"this_property": ["r²SCAN single point with independent-particle optics (10 atoms, 378 k-points, 189-point k-mesh for the optics, 177 bands, k·p interpolation between the k-points): 2.4 min on 4 vCPUs (AMD EPYC)."]}}